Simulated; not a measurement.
{"material": "amorphous Al₄₀Si₃₀Mg₂₃P₇ oxide", "family": "silicate glasses and oxynitrides", "design": {"base": "Al", "second": "Si", "second_percent": 30, "third": "Mg", "third_percent": 23, "fourth": "P", "fourth_percent": 7, "nitrogen": 0}, "nominal_atomic_percent": {"Al": 15.36, "Mg": 8.83, "O": 61.61, "P": 2.69, "Si": 11.52}, "method": "The learned potential PET-MAD-S 1.6 cooled 6 melts of about 100 atoms (starting temperature 3500 to 4000 K) at 76 to 89 K/ps, with its pressure corrected to DFT's, to 45% of their starting temperature, and then to 300 K in a few ps. r²SCAN+rVV10 then relaxed each glass's atoms and volume at 0 K. Springs kept the hot anions from pairing. So fast a quench leaves more disorder than a real glass has, and the composition may really crystallise or unmix. VASP then calculated the cells in r²SCAN+rVV10 at one k-point, without spin. A cell counts as relaxed if no force is over 0.15 eV/Å. A learned potential proposes how the ions follow a strain or a field, and directions in which it slides are pinned. That can leave one cell's modulus a fifth too high. The moduli are Voigt's averages, an upper bound. Neighbours are counted within 1.32 times the cation's usual distance to its three nearest anions, and their means are over the cations. The mean bond length averages each kind of bond's median. The formation energy is from the elements' crystals and molecules, whose runs had their own cutoff and k-meshes, with no correction. The electrons' responses are plain r²SCAN's. The spectrum is of independent electrons on a finer mesh, with the empty bands raised by HSE06's shift. Tauc's line is fitted where α is 30,000 to 200,000 per cm, and no gap is given where it ends well below the cells' lowest transitions. The index is at 633 nm, from ε∞ in a finite field, with that spectrum's dispersion.", "check_against_measurements": {"summary": "Against measurements on dense films and bulk glasses of oxides and oxynitrides, this method's mean error, and its root-mean-square error in a change, were: density 1% low and 5% (45 cases); Young's modulus 18% low and 21% (29 cases); index 1% high and 3% (34 cases); dielectric constant κ 3% low and 37% (76 cases); Tauc gap 13% low and 23% (31 cases, and 1 with no value). Over amorphous materials of all sorts, they were 1% high and 2% for 50 bond lengths, and 1% high and 13% for 53 coordination numbers. No formation energy or thermal conductivity was compared.", "properties": {"density": {"bar": "met", "least_change_taken_as_resolved": "12%"}, "Young's modulus": {"bar": "missed, with an error in a change of 21% (23% among films), against a bar of 11% and 64% for predicting no change", "least_change_taken_as_resolved": "26%"}, "refractive index": {"bar": "missed, with an error in a change of 4.1% among films, against a bar of 3.5% and 19% for predicting no change", "least_change_taken_as_resolved": "7%"}, "dielectric constant κ": {"bar": "missed, with an error in a change of 37% (45% among films), against a bar of 15% and 90% for predicting no change", "least_change_taken_as_resolved": "57%"}, "Tauc gap": {"bar": "missed, with an error in a change of 23%, against a bar of 9% and 39% for predicting no change", "least_change_taken_as_resolved": "26%"}, "mean bond length": {"bar": "missed, with an error in a change of 2.7% among films, against a bar of 2% and 22% for predicting no change", "least_change_taken_as_resolved": "4%"}, "mean coordination number": {"bar": "missed, with an error in a change of 13% (15% among films), against a bar of 10% and 69% for predicting no change", "least_change_taken_as_resolved": "17%"}}}, "density_g_per_cm3": {"mean": 2.854, "standard_error": 0.028, "cells": 6}, "youngs_modulus_gpa": {"mean": 106.226, "standard_error": 6.407, "cells": 6}, "refractive_index": {"mean": 1.6, "standard_error": 0.006, "cells": 4}, "static_dielectric_constant": {"mean": 6.745, "standard_error": 0.155, "cells": 4}, "tauc_gap_ev": {"mean": 5.998, "standard_error": 0.097, "cells": 4}, "mean_coordination": {"mean": 4.37, "standard_error": 0.027, "cells": 6}, "mean_bond_length_angstrom": {"mean": 1.795, "standard_error": 0.004, "cells": 6}, "formation_energy_ev_per_atom": {"mean": -3.03, "standard_error": 0.008, "cells": 6}, "reuss_lower_bound_on_youngs_modulus_gpa": 96.756, "neighbours": {"Al": {"O": {"number": 4.337, "median_distance_angstrom": 1.782}}, "Mg": {"O": {"number": 5.0, "median_distance_angstrom": 2.05}}, "O": {"Al": {"number": 1.081, "median_distance_angstrom": 1.782}, "Mg": {"number": 0.718, "median_distance_angstrom": 2.05}, "P": {"number": 0.173, "median_distance_angstrom": 1.531}, "Si": {"number": 0.751, "median_distance_angstrom": 1.63}}, "P": {"O": {"number": 4.0, "median_distance_angstrom": 1.531}}, "Si": {"O": {"number": 4.014, "median_distance_angstrom": 1.63}}}, "spectrum": {"note": "Near and below the gap it includes the defect states that so fast a quench leaves.", "photon_energy_ev": [5.0, 5.5, 6.0, 6.5, 7.0, 7.5, 8.0, 8.5, 9.0], "epsilon_2": [0.0, 0.001, 0.02, 0.062, 0.154, 0.287, 0.452, 0.65, 0.868]}, "notes_on_the_results": {"remarks": ["HSE06's highest filled and lowest empty levels at Γ, which may be a defect's, lie 5.16, 5.74, 5.83, 5.80 eV apart in the cells. It puts the six levels on each side of the gap 1.16 eV further apart, on average, than r²SCAN does.", "Tauc's line is fitted to the cells' mean r²SCAN spectrum of independent electrons, raised by that much, where α is 30,000 to 200,000 cm⁻¹. α first reaches 10,000 cm⁻¹ at 6.45 eV and 100,000 cm⁻¹ at 8.05 eV.", "The cells' own indices are 1.596, 1.605, 1.585, 1.613, and those cells' mean density is 2.838 g/cm³."]}, "run_times": ["melt and quench on the learned potential PET-MAD-S 1.6 (with VASP's single points, to correct its pressure), 6 runs (97 to 102 atoms): 4,831 to 5,048 s each on 4 vCPUs (AMD EPYC).", "r²SCAN+rVV10 relaxation in VASP, 6 runs (97 to 102 atoms): 155 to 343 s each on 16 vCPUs (AMD EPYC, Intel Xeon).", "r²SCAN response to a field in VASP, 4 runs (97 to 102 atoms): 720 to 1,054 s each on 16 vCPUs (AMD EPYC).", "r²SCAN+rVV10 force constants in VASP, 4 runs (97 to 102 atoms): 371 to 606 s each on 16 vCPUs (AMD EPYC, Intel Xeon).", "r²SCAN+rVV10 elastic constants in VASP, 6 runs (97 to 102 atoms): 476 to 952 s each on 16 vCPUs (AMD EPYC, Intel Xeon).", "HSE06 levels in VASP, 4 runs (97 to 102 atoms): 89 to 146 s each on 16 vCPUs (AMD EPYC).", "r²SCAN optical spectrum in VASP, 4 runs (97 to 102 atoms): 361 to 949 s each on 16 vCPUs (AMD EPYC)."]}